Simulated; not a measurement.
{"formula": "ZnTe", "space_group": "F-43m", "property": "the electronic and static permittivities, Born charges and optical vibrations at Γ", "method": {"name": "the dielectric response, starting from the crystal as relaxed in r²SCAN+D3", "program": "our DFT code", "run_in": "r²SCAN+D3", "as_run": ["Our DFT code calculated the response to a field and the vibrations at Γ by perturbation theory in r²SCAN+D3, for the relaxed crystal. The k-mesh may be coarse for the vibrations. It wasn't refined further, since a small error in their forces would change the static permittivity by under 4%."], "by_quantity": ["birefringence: r²SCAN+D3, of the electrons alone, at long wavelengths; in size", "refractive index: r²SCAN+D3, of the electrons alone, at long wavelengths"], "in_general": "Perturbation theory gives the electronic permittivity and, except in most magnets, the Born charges. Where it can't take the ground state's functional, another stands in. Harmonic vibrations give the ions' part. Against measurements, r²SCAN's electronic permittivity was typically 5% off (HSE06's 2%), at worst 31% high or 66% low, and the top frequency 3%. Across 120 crystals, r²SCAN's static permittivity was typically 4% off below 20, and 21% above. Our DFT code gives the electrons' response and force constants. A repeat uses VASP. Our own scripts take slopes where runs give only forces or Berry phases, impose symmetry and sum rules, find the modes, and apply Gonze and Lee's formulas."}, "caution": "Some of these results are doubtful; see the notes after them.", "values": {"electronic_permittivity": 7.83, "static_permittivity": 10.3, "refractive_index": 2.798, "birefringence": 0, "lowest_optical_vibration_at_Γ_in_cm⁻¹": 182, "highest_vibration_at_Γ_without_the_longitudinal_shift_in_cm⁻¹": 182, "highest_vibration_at_Γ_with_the_longitudinal_shift_in_cm⁻¹": 208}, "structure": {"cell": {"a": 6.078}, "sites": [["Zn", "4a", 0, 0, 0], ["Te", "4c", 0.25, 0.25, 0.25]], "relaxed_in": "r²SCAN+D3", "starting_structure": "a measured one from the Crystallography Open Database"}, "notes_on_the_results": {"notes": ["Our DFT code calculated the response to a field and the vibrations at Γ by perturbation theory in r²SCAN+D3, for the relaxed crystal. The k-mesh may be coarse for the vibrations. It wasn't refined further, since a small error in their forces would change the static permittivity by under 4%.", "Electronic permittivity ε∞, with the ions held: 7.83. Well below the gap and above the vibrations, the mean gives a refractive index of 2.798.", "Born charges in e, as means over directions: Zn +2.00, Te −2.00.", "Static permittivity, with the ions free and the cell held: 10.3. The ions' part comes from the vibration at 182 cm⁻¹, whose kinetic energy is 66% Zn and 34% Te.", "Optical vibrations at Γ, without the longitudinal shift, in cm⁻¹: 182* (×3). Those marked * are infrared-active. With the field that a long polar wave brings, the highest frequency in any direction is 208 cm⁻¹."]}, "run_times": {"this_calculation": ["Our DFT code, r²SCAN+D3 DFPT Γ-point phonons, permittivity and Born charges with their ground state (2 atoms, 7×7×7 k-mesh, 8×8×8 k-mesh for the field's response in a reduced basis): 43 s on 4 vCPUs (Intel Xeon)."]}}